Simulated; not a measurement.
{"formula": "SrSe2O5", "space_group": "P-1", "property": "large polarons", "method": {"name": "r²SCAN, by Fröhlich's model and Feynman's solution of it, from the band masses, the Born charges and the vibrations at Γ", "program": "dft", "known_error": "In our tests on six simple semiconductors and halides, the electrons' coupling lay within 20% of the value that follows from measurements in five (listed by Devreese, arXiv:cond-mat/0004497) and was half of it in CuCl (whose measured phonon we took from memory), and holes, edges of d or f bands and compounds of Pb, Bi or Po weren't tested."}, "notes": ["Spin–orbit coupling is left out. Where an edge is made of the levels of Se, other than s levels, it can change that carrier's mass severalfold, and the other values change with the mass.", "Masses are in electron masses, at the polar phonons' energy from each band edge, and α is the Fröhlich coupling. The model leaves out short-range forces, which can trap a carrier whatever its α.", "Here k is in the reciprocal vectors of the cell that is given.", "The remaining notes are on the crystal's structure and ground state.", "The gap in r²SCAN is typically 20 to 30% too narrow, by our tests."], "values": {"electron_frohlich_coupling": 6.28, "electron_polaron_binding_meV": null, "electron_polaron_mass_m_e": null, "hole_frohlich_coupling": 8.17, "hole_polaron_binding_meV": null, "hole_polaron_mass_m_e": null, "mean_longitudinal_polar_phonon_meV": 44}, "structure": {"cell": {"a": 6.932, "b": 6.993, "c": 10.909, "alpha": 85.22, "beta": 81.45, "gamma": 79.67}, "sites": [["Sr", "2i", 0.1838, 0.1081, 0.2567], ["Sr", "2i", 0.3058, 0.142, 0.6079], ["Se", "2i", 0.0826, 0.6645, 0.1211], ["Se", "2i", 0.1987, 0.6607, 0.4589], ["Se", "2i", 0.3743, 0.2306, 0.9331], ["Se", "2i", 0.3822, 0.6654, 0.714], ["O", "2i", 0.0321, 0.2754, 0.4726], ["O", "2i", 0.038, 0.7887, 0.2513], ["O", "2i", 0.1629, 0.402, 0.877], ["O", "2i", 0.1852, 0.8385, 0.7339], ["O", "2i", 0.1973, 0.4472, 0.1645], ["O", "2i", 0.2598, 0.0683, 0.0199], ["O", "2i", 0.2928, 0.8673, 0.4459], ["O", "2i", 0.3163, 0.528, 0.5956], ["O", "2i", 0.4495, 0.212, 0.3691], ["O", "2i", 0.4696, 0.1297, 0.7991]], "relaxed_in": "r²SCAN", "starting_structure": "a calculated one from the Materials Project"}, "ground_state": {"method": "r²SCAN", "program": "dft", "energy_above_hull_meV_per_atom": 0, "magnetic_order": "none"}, "notes_on_the_results": {"notes": ["ε∞ is 3.16 and ε₀ is 7.85, and 1/ε∞ − 1/ε₀, as a mean over directions, is 0.188. The longitudinal polar modes that screen most lie between 18 and 108 meV. One mean stands for them only roughly.", "Electrons, at a point near k = (0.03, 0.26, −0.36): the conductivity mass is 2.9, and α uses ⟨√m⟩² = 3.1. Summed over the polar modes, α is 6.28, and with a mean phonon of 43 meV the length √(ħ/2mω) is 5.3 Å. The polaron is bound by 306 meV, and its mass is 34. With the band's anisotropy, the coupling adds to the polaron's mass, to first order, as α = 7.52 would in a round band. By direction and band, the masses run from about 1.5 to 11 or more, so one mass stands for them only roughly. The polaron's binding and mass count as no value, since so strongly coupled a carrier may well trap itself and hop, which a large polaron's model doesn't describe.", "Holes, at the zone-boundary point k = (0, 0.5, 0.5): the conductivity mass is 5.7, and α uses ⟨√m⟩² = 5.4. Summed over the polar modes, α is 8.17, and with a mean phonon of 44 meV the length √(ħ/2mω) is 4.0 Å. The polaron is bound by 437 meV, and its mass is 240. With the band's anisotropy, the coupling adds to the polaron's mass, to first order, as α = 9.22 would in a round band. By direction and band, the masses run from about 2.7 to 10 or more, so one mass stands for them only roughly. The polaron's binding and mass count as no value, since so strongly coupled a carrier may well trap itself and hop, which a large polaron's model doesn't describe.", "Each band within 0.12 eV of an edge is calculated out to 0.4 Å⁻¹ from it, and interpolated smoothly between the calculated directions. The conductivity mass is from the carriers' mean squared speed in those bands, by Boltzmann's weights. Their kT is set to two fifths of the phonons' energy, so that a parabolic band's current would be carried at that energy.", "For the coupling and the range of masses, a band is taken as a parabola in each direction, which understates α and the polaron's mass where it flattens further out. Where it doesn't reach the phonons' energy, the parabola is fitted where it comes nearest to that, and is rough. In the coupling, a split-off band counts by its Boltzmann factor at 300 K, or is left out if it's over 0.04 eV away and flat in some direction. A polaron's mass is the conductivity mass times the factor that Feynman's whole solution gives for the ellipsoid that best fits its band."]}, "run_times": {"this_property": ["r²SCAN DFPT Γ-point phonons, permittivity and Born charges with their ground state (32 atoms, 24 k-points, further k-points of its own for the field's response): 2.3 min on 16 vCPUs (AMD EPYC).", "r²SCAN single point with band energies, 4 runs (32 atoms, 24 k-points): from 8 s (bands at 1 k-point) to 60 s (bands at 393 k-points) on 16 vCPUs (AMD EPYC), summing to 2.0 min.", "Together these used 69 vCPU-minutes."]}}